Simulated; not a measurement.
{"formula": "Pd3P2Se6S2", "space_group": "P-3m1", "property": "Bader charges", "method": {"name": "r²SCAN+rVV10, with Bader's analysis of the density", "program": "our DFT code", "known_error": "In our tests on over 100 crystals, our DFT code's and VASP's mean charges of an element differed by 0.01 e in the median, and by about 0.3 e at most, in perchlorates, where our DFT code's match a calculation with all the electrons."}, "notes": ["A Bader charge is not an oxidation state: in a salt it's usually smaller, and in an alloy it also counts how the atoms share the space.", "Our own script averages the atoms' charges, and gives any maximum of the density on a bond between two like atoms of a non-metal or metalloid to those atoms.", "The remaining notes are on the crystal's structure and ground state.", "The gap in r²SCAN+rVV10 is typically 20 to 30% too narrow, by our tests."], "values": {"mean_charges_e": {"Pd": 0.22, "P": 1.13, "Se": -0.18, "S": -0.92}, "mean_basin_volumes_Å3": {"Pd": 19.2, "P": 13.1, "Se": 27.9, "S": 33.5}}, "structure": {"cell": {"a": 7.149, "c": 7.353}, "sites": [["Pd", "3e", 0.5, 0, 0], ["P", "2d", "1/3", "2/3", 0.35], ["Se", "6i", 0.175, 0.825, 0.1923], ["S", "2d", "1/3", "2/3", 0.6109]], "relaxed_in": "r²SCAN+rVV10", "starting_structure": "a calculated one, made by putting other elements into a structure from the Materials Project or the Crystallography Open Database and relaxing it with the learned potential PET-OMat"}, "ground_state": {"method": "r²SCAN+rVV10", "program": "our DFT code", "energy_above_hull_meV_per_atom": 13, "magnetic_order": "none"}, "notes_on_the_results": {"notes": ["The basins leave out 2% of the cell, where the density is under 0.001 electrons per bohr³."]}, "run_times": {"this_property": ["Our DFT code, r²SCAN+rVV10 single point with Bader charges (13 atoms, 135 k-points): 31 s on 4 vCPUs (AMD EPYC)."]}}